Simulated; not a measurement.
{"material": "amorphous B₅₀Y₂₉Mg₁₂Ti₉ oxide", "family": "silicate glasses and oxynitrides", "design": {"base": "B", "second": "Mg", "second_percent": 12, "third": "Ti", "third_percent": 9, "fourth": "Y", "fourth_percent": 29, "nitrogen": 0}, "nominal_atomic_percent": {"B": 20.12, "Mg": 4.83, "O": 59.76, "Ti": 3.62, "Y": 11.67}, "method": "One cell of this glass, which learned potentials quenched from the melt and DFT then relaxed. One cell's values scatter about the glass's. Springs kept the hot anions from pairing. So fast a quench leaves more disorder than a real glass has, and the composition may really crystallise or unmix. VASP then calculated the cells in r²SCAN+rVV10 at one k-point, without spin. A cell counts as relaxed if no force is over 0.15 eV/Å. A learned potential proposes how the ions follow a strain or a field, and directions in which it slides are pinned. That can leave one cell's modulus a fifth too high. The moduli are Voigt's averages, an upper bound. Neighbours are counted within 1.32 times the cation's usual distance to its three nearest anions, and their means are over the cations. The mean bond length averages each kind of bond's median. The formation energy is from the elements' crystals and molecules, whose runs had their own cutoff and k-meshes, with no correction. The electrons' responses are plain r²SCAN's. The spectrum is of independent electrons on a finer mesh, with the empty bands raised by HSE06's shift. Tauc's line is fitted where α is 30,000 to 100,000 per cm, and no gap is given where it ends well below the cells' lowest transitions. The index is at 633 nm, from ε∞ in a finite field, with that spectrum's dispersion.", "check_against_measurements": {"summary": "Against measurements on dense films and bulk glasses of oxides and oxynitrides, this method's mean error, and its root-mean-square error in a change, were: density 1% low and 5% (45 cases); Young's modulus 18% low and 21% (29 cases); index 1% high and 3% (34 cases); dielectric constant κ 3% low and 37% (76 cases); Tauc gap 13% low and 23% (31 cases, and 1 with no value). Over amorphous materials of all sorts, they were 1% high and 2% for 50 bond lengths, and 1% high and 13% for 53 coordination numbers. No formation energy or thermal conductivity was compared.", "properties": {"density": {"bar": "met", "least_change_taken_as_resolved": "12%"}, "Young's modulus": {"bar": "missed, with an error in a change of 21% (23% among films), against a bar of 11% and 64% for predicting no change", "least_change_taken_as_resolved": "26%"}, "refractive index": {"bar": "missed, with an error in a change of 4.1% among films, against a bar of 3.5% and 19% for predicting no change", "least_change_taken_as_resolved": "7%"}, "dielectric constant κ": {"bar": "missed, with an error in a change of 37% (45% among films), against a bar of 15% and 90% for predicting no change", "least_change_taken_as_resolved": "57%"}, "Tauc gap": {"bar": "missed, with an error in a change of 23%, against a bar of 9% and 39% for predicting no change", "least_change_taken_as_resolved": "26%"}, "mean bond length": {"bar": "missed, with an error in a change of 2.7% among films, against a bar of 2% and 22% for predicting no change", "least_change_taken_as_resolved": "4%"}, "mean coordination number": {"bar": "missed, with an error in a change of 13% (15% among films), against a bar of 10% and 69% for predicting no change", "least_change_taken_as_resolved": "17%"}}}, "atoms_in_the_cell": {"B": 20, "Mg": 5, "O": 59, "Ti": 3, "Y": 12}, "density_g_per_cm3": 3.566, "youngs_modulus_gpa": 80.663, "mean_coordination": 4.725, "mean_bond_length_angstrom": 1.946, "formation_energy_ev_per_atom": -3.106, "bulk_modulus_gpa": 73.701, "shear_modulus_gpa": 30.61, "failures": [], "structure_from_the_learned_potential": {"cubic_cell_side_angstrom": 10.595, "positions_angstrom": {"B": [[4.554, 2.283, 2.972], [9.734, 0.121, 2.428], [0.836, 6.571, 1.609], [9.18, 8.541, 5.707], [8.626, 0.448, 5.749], [6.382, 9.748, 1.628], [5.099, 1.724, 8.025], [2.502, 2.822, 1.799], [5.424, 6.382, 1.029], [8.851, 3.609, 2.606], [5.61, 4.022, 8.523], [7.737, 1.191, 9.915], [7.322, 6.926, 10.19], [0.669, 10.195, 9.427], [2.588, 3.081, 6.551], [4.981, 7.382, 4.747], [2.595, 7.623, 8.181], [0.125, 8.266, 7.803], [3.13, 9.525, 4.801], [9.643, 4.875, 6.874]], "Mg": [[4.969, 2.41, 0.063], [4.892, 10.211, 3.312], [3.605, 7.296, 2.516], [7.063, 1.621, 1.998], [6.014, 2.185, 5.479]], "O": [[7.606, 5.881, 3.418], [9.183, 1.6, 6.116], [6.679, 6.088, 0.492], [1.3, 7.661, 7.58], [1.657, 7.446, 2.251], [9.114, 5.137, 8.144], [3.169, 2.312, 2.915], [9.013, 1.612, 9.5], [7.612, 3.181, 3.012], [1.176, 5.957, 0.402], [7.739, 8.272, 5.636], [5.313, 2.937, 2.049], [3.126, 6.374, 8.232], [5.061, 5.696, 2.179], [6.906, 1.962, 0.069], [4.684, 1.491, 6.752], [0.961, 5.436, 4.426], [2.0, 9.574, 5.535], [0.464, 10.428, 0.139], [2.888, 3.741, 5.388], [9.451, 9.939, 5.457], [9.184, 3.664, 1.288], [9.786, 7.764, 4.577], [10.576, 9.037, 8.969], [8.947, 0.872, 1.616], [3.839, 6.73, 4.463], [9.595, 8.087, 7.052], [3.105, 9.338, 3.439], [4.54, 1.031, 9.065], [8.686, 7.093, 10.296], [6.695, 7.483, 9.12], [4.868, 4.135, 9.649], [0.037, 3.995, 6.607], [7.053, 8.678, 1.1], [5.174, 10.21, 1.194], [6.054, 2.743, 8.115], [5.846, 9.514, 7.62], [0.215, 0.611, 3.095], [6.869, 10.281, 2.796], [9.556, 9.321, 2.343], [1.202, 0.467, 8.553], [5.883, 5.038, 7.648], [0.55, 3.534, 9.624], [2.991, 2.82, 0.541], [5.138, 1.475, 3.877], [5.481, 7.283, 6.042], [5.685, 4.182, 4.822], [1.798, 1.945, 6.437], [1.236, 3.206, 2.096], [5.621, 8.224, 3.851], [9.002, 5.545, 5.84], [3.218, 8.784, 8.552], [4.33, 9.846, 5.407], [7.22, 0.348, 5.626], [7.415, 10.445, 9.71], [9.708, 3.908, 3.619], [10.155, 6.322, 2.128], [4.586, 7.378, 0.642], [3.015, 3.646, 7.711]], "Ti": [[6.307, 4.609, 3.22], [6.133, 9.361, 5.984], [9.941, 5.778, 4.085]], "Y": [[7.819, 8.048, 3.242], [4.047, 5.38, 6.332], [5.291, 9.145, 9.749], [8.996, 9.314, 0.069], [0.038, 2.03, 0.605], [7.464, 6.539, 7.195], [9.771, 5.151, 10.411], [0.808, 9.069, 3.649], [2.606, 4.575, 9.666], [1.02, 3.111, 4.385], [10.427, 2.203, 7.813], [3.023, 0.124, 7.298]]}}, "structure_relaxed_by_dft": {"cubic_cell_side_angstrom": 10.509, "positions_angstrom": {"B": [[4.505, 2.173, 3.052], [9.586, 0.081, 2.336], [0.827, 6.523, 1.623], [9.047, 8.596, 5.579], [8.914, 0.644, 5.581], [6.27, 9.735, 1.603], [5.241, 1.584, 7.936], [2.464, 2.763, 1.868], [5.3, 6.236, 1.015], [8.742, 3.557, 2.673], [5.54, 4.026, 8.45], [7.666, 1.205, 9.746], [7.285, 6.835, 10.234], [0.687, 10.097, 9.375], [2.642, 3.049, 6.508], [4.916, 7.278, 4.565], [2.464, 7.545, 8.06], [0.016, 8.237, 7.691], [3.122, 9.38, 4.765], [9.535, 4.954, 6.956]], "Mg": [[4.864, 2.304, 0.092], [4.8, 10.106, 3.271], [3.561, 7.282, 2.491], [7.022, 1.639, 1.905], [6.153, 2.301, 5.45]], "O": [[7.485, 5.766, 3.362], [9.667, 1.748, 5.729], [6.612, 5.988, 0.595], [1.174, 7.602, 7.448], [1.616, 7.441, 2.239], [8.993, 5.261, 8.204], [3.125, 2.187, 2.958], [8.967, 1.583, 9.35], [7.52, 3.076, 3.094], [1.185, 5.922, 0.404], [7.586, 8.557, 5.421], [5.264, 2.771, 2.074], [2.991, 6.295, 8.123], [4.869, 5.516, 2.121], [6.835, 1.988, 10.488], [5.13, 1.005, 6.681], [0.927, 5.41, 4.519], [2.019, 9.47, 5.542], [0.486, 10.294, 0.179], [2.847, 3.714, 5.34], [9.563, 9.934, 5.343], [9.072, 3.567, 1.348], [9.615, 7.724, 4.527], [10.443, 9.002, 8.86], [8.801, 0.794, 1.476], [3.633, 6.8, 4.468], [9.363, 8.136, 6.964], [3.013, 9.341, 3.394], [4.548, 1.003, 8.954], [8.632, 7.053, 10.423], [6.688, 7.386, 9.154], [4.853, 4.044, 9.618], [0.063, 4.098, 6.741], [6.909, 8.68, 1.023], [5.07, 10.223, 1.157], [5.956, 2.772, 7.874], [5.96, 9.122, 7.535], [0.146, 0.639, 2.97], [6.764, 10.225, 2.793], [9.426, 9.203, 2.301], [1.258, 0.467, 8.529], [5.795, 5.087, 7.64], [0.57, 3.489, 9.602], [2.922, 2.736, 0.587], [5.067, 1.418, 4.023], [5.596, 6.943, 5.701], [5.573, 4.13, 4.779], [1.889, 1.884, 6.422], [1.218, 3.196, 2.183], [5.43, 7.989, 3.48], [8.874, 5.551, 5.88], [3.131, 8.689, 8.438], [4.384, 9.565, 5.317], [7.519, 0.713, 5.723], [7.306, 10.39, 9.499], [9.587, 3.902, 3.672], [10.086, 6.206, 2.157], [4.496, 7.249, 0.584], [3.109, 3.552, 7.676]], "Ti": [[6.188, 4.523, 3.172], [6.175, 9.789, 6.021], [9.845, 5.75, 4.134]], "Y": [[7.67, 7.929, 3.134], [3.997, 5.384, 6.224], [5.231, 9.004, 9.679], [8.872, 9.273, 0.008], [0.08, 1.994, 0.674], [7.287, 6.689, 7.106], [9.684, 5.108, 10.403], [0.761, 9.032, 3.647], [2.605, 4.545, 9.615], [0.892, 3.003, 4.477], [10.456, 2.237, 7.802], [3.021, 0.088, 7.236]]}}, "run_times": ["melt and quench on the learned potential PET-MAD-S 1.6 (with VASP's single points, to correct its pressure), 6 runs (99 to 102 atoms): 5,230 to 7,485 s each on 4 vCPUs (AMD EPYC).", "r²SCAN+rVV10 relaxation in VASP, 6 runs (99 to 102 atoms): 316 to 1,251 s each on 16 vCPUs (AMD EPYC).", "r²SCAN response to a field in VASP, 4 runs (99 to 102 atoms): 980 to 2,741 s each on 16 vCPUs (AMD EPYC).", "r²SCAN+rVV10 force constants in VASP, 4 runs (99 to 102 atoms): 330 to 739 s each on 16 vCPUs (AMD EPYC, Intel Xeon).", "r²SCAN+rVV10 elastic constants in VASP, 6 runs (99 to 102 atoms): 673 to 1,253 s each on 16 vCPUs (AMD EPYC).", "HSE06 levels in VASP, 4 runs (99 to 102 atoms): 224 to 325 s each on 16 vCPUs (AMD EPYC).", "r²SCAN optical spectrum in VASP, 4 runs (99 to 102 atoms): 298 to 660 s each on 16 vCPUs (AMD EPYC, Intel Xeon)."]}